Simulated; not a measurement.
{"formula": "CrN", "space_group": "Fm-3m", "property": "the band gap in LAK, TASK, mTASK or HLE17, semilocal stand-ins for a hybrid", "method": {"name": "a meta-GGA made for gaps, starting from the crystal as relaxed in r²SCAN", "program": "VASP 6.6.1", "settings": {"functional": "mTASK"}, "run_in": "mTASK", "in_general": "Each meta-GGA is self-consistent on the ground state's structure and magnetic order, without spin–orbit coupling. In our tests against measured gaps, mean errors for s–p semiconductors and wide-gap insulators were: TASK +0.1 and −0.5 eV, mTASK +0.4 and +0.5, LAK −0.2 and −2.4, HLE17 −0.3 and −1.7, and r²SCAN −0.6 and −2.5. All were low for oxides with empty d shells, and TASK averaged −0.7 in oxides and fluorides. VASP gives the levels, and our own scripts find the band edges. Any check in GPAW calls Libxc through a wrapper of our own for LAK and HLE17, and makes some of its PAW files afresh."}, "structure": {"cell": {"a": 4.142}, "sites": [["Cr", "4a", 0, 0, 0], ["N", "4b", 0.5, 0.5, 0.5]], "relaxed_in": "r²SCAN", "starting_structure": "a measured one from the Crystallography Open Database"}, "values": {"band_gap_in_mTASK_in_eV": 0.35, "excess_of_the_least_direct_gap_over_the_band_gap_in_mTASK_in_eV": 0.41}, "notes_on_the_results": {"notes": ["Band gap in mTASK, by VASP, on the structure and in the magnetic order that r²SCAN gave: 0.35 eV, indirect. The least direct gap is 0.76 eV. That is in the zone of the magnetic cell, which is 4 times as large as the crystal's primitive cell and folds its bands.", "Band gap in r²SCAN itself, by our DFT code in the ground state: 0.28 eV, indirect.", "Moments within atomic spheres in mTASK: Cr 2.53 μB (r²SCAN has 2.33)."]}, "run_times": {"this_calculation": ["VASP, mTASK ground state and band-edge search, including its r²SCAN start (8 atoms, 240 k-points, spin-polarised): 11 min on 16 vCPUs (AMD EPYC)."]}}